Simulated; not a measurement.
{"formula": "ErNi4P2", "space_group": "P4_2/mnm", "property": "optical response and colour of a metal", "method": {"name": "r²SCAN", "program": "our DFT code", "known_error": "In our tests on 21 metals, its reflectance near 633 nm missed the measured one by 4 percentage points in the median, but by 19 to 28 in copper, TiN and AuAl₂, and in an earlier test by 38 in VN."}, "notes": ["The spectrum is that of independent particles, without local fields or spin–orbit coupling. The free electrons' damping isn't calculated, but taken as 0.1 eV. The transitions between bands are smeared by 0.1 eV, and their lifetimes, which would smooth peaks and dips, are left out.", "A reflectance is a flat surface's at normal incidence, and the colour is that of its mirror reflection in daylight. They and ε are means over polarisations. The film is free-standing and has that mean ε, and the sunlight is AM1.5G. The sphere is far smaller than the wavelength, and a value for a range is a mean over photon energy.", "The 4f electrons of Er are held in the core, so every transition from or to them is missing.", "The lowest plasmon is taken as the first energy at which ε₁ rises through zero with an ε₂ under 2, or under 5 if that zero is sharp. The strongest peak of energy loss can lie far higher. Over 8 eV ε₁ often grazes zero, so the plasmon can be many eV wide, and another zero could have counted. Its energy hasn't been tested against measurement.", "The remaining notes are on the crystal's structure and ground state.", "Er is calculated as trivalent, with its 4f electrons held in the core, so their moment and levels are left out. Its PAW file is pslibrary's, regenerated with an added f projector that was set by agreement with VASP."], "values": {"unscreened_plasma_energy_of_free_electrons_eV": 2.84, "least_unscreened_plasma_energy_over_polarisations_eV": 2.62, "polarisation_of_plasmon_and_onset": "along c", "lowest_plasmon_eV": 19.3, "interband_onset_eV": null, "reflectance_percent": {"450 nm": 40, "550 nm": 48, "633 nm": 53, "650 nm": 54}, "permittivity_at_633_nm": {"ε1": -3.5, "ε2": 14}, "interband_ε2": {"0.5 eV": 110, "0.75 eV": 52, "1 eV": 31, "1.25 eV": 24, "1.5 eV": 19, "2 eV": 13, "3 eV": 9.8, "5 eV": 7.7}, "plasmonic_quality_−ε1/ε2_at_633_nm": 0.26, "colour_CIELAB": {"L*": 75, "a*": 2, "b*": 8, "C*": 8}, "sunlight_absorbed_by_an_opaque_piece_percent": 43, "daylight_through_a_10_nm_film_percent": 36, "width_of_hyperbolic_range_eV": 0.0, "absorption_of_a_small_sphere_in_water_um2_per_um3": {"400 to 700 nm": 21, "700 to 1350 nm": 6.3}, "mean_interband_ε2_from_800_to_2500_nm": 41}, "structure": {"cell": {"a": 7.028, "c": 3.556}, "sites": [["Er", "2a", 0, 0, 0], ["Ni", "8i", 0.1646, 0.5835, 0], ["P", "4f", 0.2795, 0.2795, 0]], "relaxed_in": "r²SCAN", "starting_structure": "a calculated one from the Materials Project"}, "ground_state": {"method": "r²SCAN", "program": "our DFT code", "energy_above_hull_meV_per_atom": 0, "magnetic_order_without_4f_moments": "none"}, "notes_on_the_results": {"notes": ["The free electrons' plasma energy is 2.84 eV (2.6 across c and 3.2 along c). The plasmon is given for light polarised along c, where the crystal conducts best. That polarisation's ε₁ first rises through zero at 2.53 eV, but with an ε₂ of 8.3 that is too damped to count as a plasmon. The lowest zero that is sharp, or has little loss, is the plasmon at 19.30 eV.", "Up to 8 eV, the mean ε₂ of the transitions between bands has a local peak of 8.6 at 5.6 eV. For light polarised along c, the ε₂ of the transitions between bands is already over 1 at 0.3 eV, the lowest energy that is looked at, so no onset is given. A clear window, in which it stays under 1 just above the plasmon, is looked for only where the plasmon lies under 5 eV.", "At 633 nm, by axis, ε is −1.7 + 13i across c and −7.1 + 14i along c. Depending on the polarisation, it reflects 50% across c and 60% along c, a contrast of 10 points.", "Between 0.5 and 5 eV, a small sphere of it in water absorbs with its most prominent peak at 4.04 eV, where its cross-section for each volume is 44 μm² per μm³ and ε is 0.71 + 7.1i for the polarisation that absorbs most. The sphere's plasmon needs ε₁ near −3.5 and a small ε₂.", "From 7.68 eV to 7.96 eV, ε₁ is negative for one polarisation and positive for another, and that is the widest of several such stretches. But to count as hyperbolic it has to be larger in size than ε₂ in both, and no such range is 0.05 eV wide. Within that stretch it comes nearest at 7.84 eV, where ε is 0.58 + 7.2i across c and −0.23 + 6.1i along c."]}, "run_times": {"this_property": ["Our DFT code, r²SCAN single point with independent-particle optics (14 atoms, 350 k-points, 106 empty bands): 53 min on 4 vCPUs (AMD EPYC)."]}}